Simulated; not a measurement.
{"formula": "Y3Cu4Ge2Si2", "space_group": "Immm", "property": "plasma frequency and Fermi velocity", "method": {"name": "r²SCAN", "program": "The DFT code and BoltzTraP2 26.3.1", "known_error": "In our tests on 28 metals, its plasma frequencies missed the measured ones by 13% in the median and were mostly too high, most of all in the magnets Fe and FeSn, at 1.7 and 2.6 times the measured."}, "notes": ["BoltzTraP2 interpolated the bands from 454 irreducible k-points. The sums over the Fermi surface are at 300 K, without spin–orbit coupling. The plasma frequency is Drude's, unscreened. All electrons are taken to have one mean free path λ, which isn't calculated. Correlations that make electrons heavier are left out."], "values": {"plasma_frequency_eV": 3.15, "rms_fermi_velocity_1e5_m_per_s": 5.99, "resistivity_times_mean_free_path_1e-16_ohm_m2": 31.3, "lowest_plasma_frequency_eV": 2.39, "highest_plasma_frequency_eV": 3.88, "resistivity_times_mean_free_path_along_best_axis_1e-16_ohm_m2": 22.7, "resistivity_times_mean_free_path_along_worst_axis_1e-16_ohm_m2": 53.0}, "structure": {"cell": {"a": 4.133, "b": 6.577, "c": 13.806}, "sites": [["Y", "2a", 0, 0, 0], ["Y", "4j", 0.5, 0, 0.3698], ["Cu", "8l", 0, 0.3106, 0.3256], ["Ge", "4h", 0, 0.1919, 0.5], ["Si", "4i", 0, 0, 0.2166]], "relaxed_in": "r²SCAN", "starting_structure": "a calculated one from the Open Quantum Materials Database"}, "ground_state": {"method": "r²SCAN", "program": "dft", "energy_above_hull_meV_per_atom": 14, "magnetic_order": "none"}, "notes_on_the_results": {"notes": ["The plasma frequency is 3.88 eV along a, 3.00 along b and 2.39 along c, with a root mean square of 3.15. On their own k-mesh, these sums have 0.18 states per eV and atom at the Fermi level.", "The resistivity times λ is 22.7 × 10⁻¹⁶ Ω m² along a, 30.3 along b and 53.0 along c, with a harmonic mean of 31.3."]}, "run_times": {"this_property": ["r²SCAN single point with band energies, 5 runs (11 atoms, 240 k-points): from 9 s (bands at 77 k-points) to 19 s (bands at 320 k-points) on 16 vCPUs, summing to 67 s.", "BoltzTraP2, band interpolation and Boltzmann transport, 3 runs (11 atoms, 4 bands): from 4 s (77 irreducible k-points) to 7 s (454 irreducible k-points) on 4 vCPUs (Intel Xeon), summing to 15 s.", "Together these used 19 vCPU-minutes."]}}